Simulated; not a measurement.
{"formula": "K4Ac3PaSe8", "space_group": "R-3m", "property": "magnetic ground state among collinear orders", "method": {"name": "r²SCAN+rVV10", "program": "dft", "known_error": "On compounds of Ce, Yb and the actinides in our tests, it told rightly whether a magnet has a net moment or is an antiferromagnet in 29 of 41, and gave moments to 30 of 43 that have no magnetic order."}, "notes": ["The moments are spins alone, and a site's is that within a sphere whose radius is about 0.4 of its atom's shortest bond.", "The values with spin–orbit coupling rest on a further run, with no atom moved and the spins started along c. All the others leave it out.", "Few compounds of Pa have been made, so a missing competing phase is likelier than usual.", "A partly filled 5f shell has several states in r²SCAN, and a calculation can end in one that is up to 0.1 eV per atom above the lowest, with another gap and another ranking of the magnetic orders.", "The moments on protactinium are the spins alone, without the orbital moment, which opposes the spin and is usually as large or larger. The real moments on protactinium, and their order, may be quite different, or they may vanish.", "r²SCAN+rVV10 can give a metal moments that are too large, or that the real one lacks, and can choose the wrong order."], "caution": "Some of these results are doubtful; see the notes after them.", "values": {"magnetic_order": "antiferromagnetic", "kind_of_order_is_decided_in_this_method": false, "net_moment_μB_per_formula_unit": 0.0, "site_moments_μB": {"Pa": [1.43, -1.43]}, "with_spin_orbit": {"sizes_of_spin_moments_μB": {"Pa": 1.3}}, "without_it_on_the_same_k_points": {"sizes_of_spin_moments_μB": {"Pa": 1.44}}, "list_of_orders": [{"order": "parallel spins", "energy_meV_per_magnetic_atom": 0}, {"order": "the ground state's order (spins opposed in none of the Pa–Pa pairs at 8.96 Å and all at 9.17 Å)", "energy_meV_per_magnetic_atom": 0.2}, {"order": "spins opposed in 2/3 of the Pa–Pa pairs at 8.96 Å and 1/3 at 9.17 Å", "energy_meV_per_magnetic_atom": 6.7}, {"order": "spins opposed in 2/3 of the Pa–Pa pairs at 8.96 Å and 2/3 at 9.17 Å", "energy_meV_per_magnetic_atom": 9.4}]}, "structure": {"cell": {"a": 8.96, "c": 22.72}, "sites": [["K", "3a", 0, 0, 0], ["K", "9e", 0.5, 0, 0], ["Ac", "9d", 0.5, 0, 0.5], ["Pa", "3b", 0, 0, 0.5], ["Se", "6c", 0, 0, 0.2423], ["Se", "18h", 0.1594, 0.8406, 0.5729]], "relaxed_in": "r²SCAN+rVV10", "starting_structure": "a calculated one from the Alexandria database"}, "ground_state": {"method": "r²SCAN+rVV10", "program": "dft", "energy_above_hull_meV_per_atom": 30}, "notes_on_the_results": {"notes": ["By their coarse meshes of k-points, the list's energies can be several meV off.", "The magnetic order is undecided, since the lowest states are too close to rank with confidence. One of them has a net moment of 1.9 μB per formula unit, and the values are for another. Spins are parallel out to 8.96 Å, and opposed in all of the Pa–Pa pairs at 9.17 Å and in all at 12.82 Å. The spins form alternating (001) layers, 7.6 Å apart. With its spins parallel, the net moment is 1.95 μB per formula unit, which counts the spin outside the spheres too.", "This is the lowest state found from 11 collinear starts. The list's distances and energies, per Pa, are from rougher runs with fewer k-points, on one structure close to the final one. With the two compared states relaxed and with the full k-points, this state lies 0.7 meV per Pa below parallel spins.", "The starting structure's symmetry leaves electrons in a partly filled degenerate level, so strains that split it were tried too, and led to this state. Parallel spins weren't found with the same distortion, so the small difference between the two may hold more than a coupling of the spins.", "Spin–orbit coupling, which the search of orders leaves out, splits an f shell's levels by itself, so the real crystal may gain nothing by distorting.", "The ground state's Fermi level lies about 0.5 eV above a gap of about 2.4 eV, with 4 electrons between them for every 32 atoms. r²SCAN puts the filled 5f levels of protactinium too high and the empty ones too low, which can close a gap.", "Spin–orbit coupling takes the ground state's density of states at the Fermi level from 0.26 to 0.32 per eV per atom."]}}